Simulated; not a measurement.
{"formula": "Bi2Te2Se0.867S0.133", "space_group": "R-3m", "property": "random alloy", "of": {"alloy": "Bi2Te2Se1-xSx", "x": 0.133}, "method": {"name": "r²SCAN+rVV10 on a special quasirandom cell of 75 atoms, at 0 K and without the entropy of mixing; the gap is HSE06's without spin–orbit coupling, self-consistent on one k-point, plus what a dense mesh adds in the end members, and with degenerate band edges averaged", "program": "The DFT code, and icet 4.0 for the arrangement", "known_error": "In our tests on 56 compounds of Tl, Pb or Bi, HSE06 without spin–orbit coupling missed the measured gap by 0.5 eV on average, and was usually too wide."}, "notes": ["In our tests two codes' mixing energies differed by up to 1.3 meV per atom, which here would be 0.06 eV in the interaction parameter.", "The cell holds only 2 S atoms, so it is a rough stand-in for a random alloy, above all for the bowing.", "The distances are means over each shared site's 6 nearest atoms.", "Our list of phases has no other structure of this formula, so none was compared."], "structure": {"cell": {"a": 4.297, "c": 30.812}, "sites": [["Bi", "6c", 0, 0, 0.3928], ["Te", "6c", 0, 0, 0.2168], [{"Se": 0.867, "S": 0.133}, "3a", 0, 0, 0]], "relaxed_in": "r²SCAN+rVV10", "starting_structure": "one between the relaxed Bi2Te2Se and Bi2Te2S, both begun in the structure of Bi2Te2Se, which is a calculated one from the Materials Project"}, "values": {"band_gap_eV": 0.7, "band_gap_with_spin_orbit_eV": null, "gap_type": "direct", "valence_top_at": "Γ", "conduction_bottom_at": "Γ", "bowing_at_this_x_eV": 0.15, "end_members_gaps_in_this_structure_eV": {"Bi2Te2Se": 0.71, "Bi2Te2S": 0.78}, "mixing_energy_meV_per_atom": 0.8, "interaction_parameter_eV_per_shared_site": 0.036, "formation_energy_eV_per_atom": -0.343, "density_g_per_cm3": 7.54, "volume_Å3_per_atom": 32.85, "volume_above_vegards_law_percent": -0.2, "mean_nearest_neighbour_distances_Å": {"Bi–Se": 3.09, "Bi–S": 3.04}}, "ground_state": {"method": "r²SCAN+rVV10", "program": "dft", "energy_above_hull_meV_per_atom": 1}, "notes_on_the_results": {"notes": ["The gap with spin–orbit coupling has no value, since the coupling may have inverted r²SCAN+rVV10's bands, whose gap is 0.53 eV without it. Taken as it stands, the coupling's change of −0.25 eV would give 0.45 eV.", "The structure is the supercell's average, in Bi2Te2Se's symmetry, and the atoms lie up to 0.07 Å from its sites. A learned potential took the relaxation's first steps, and DFT finished it.", "The formation energy is relative to rhombohedral Bi, trigonal Te, trigonal Se and orthorhombic S₈."]}, "run_times": {"this_property": ["r²SCAN+rVV10 single point, 5 runs (5 atoms): from 4 s (64 k-points, spin-polarised) to 9 s (120 k-points) on 4 vCPUs (AMD EPYC), summing to 32 s.", "r²SCAN+rVV10 relaxation, 2 runs (5 atoms, 121 k-points, 7 steps): 9 to 13 s each on 4 vCPUs (AMD EPYC).", "r²SCAN+rVV10 relaxation, 3 runs: from 5 s (5 atoms, 338 k-points, 5 steps) to 3.0 min (75 atoms, 2×2×2 k-mesh, 6 steps) on 16 vCPUs (AMD EPYC), summing to 3.2 min.", "r²SCAN+rVV10 single point with band energies, 6 runs (5 atoms): from 6 s (169 k-points, bands at 3 k-points) to 12 s (147 k-points, bands at 88 k-points) on 4 vCPUs (AMD EPYC), summing to 50 s.", "r²SCAN+rVV10 single point with band energies (75 atoms, 1 k-point, bands at 4 k-points): 38 s on 16 vCPUs (AMD EPYC).", "r²SCAN+rVV10+SOC single point with band energies, 3 runs (5 atoms): from 7 s (100 k-points, bands at 9 k-points) to 13 s (15 k-points, bands at 4 k-points) on 4 vCPUs (AMD EPYC), summing to 32 s.", "r²SCAN+rVV10+SOC single point with band energies, 2 runs: 6 s (5 atoms, 100 k-points, with a search for the band edges over many further k-points) and 89 s (75 atoms, 1 k-point, bands at 1 k-point) on 16 vCPUs (AMD EPYC).", "The learned potential PET-MAD, first guess at the structure, which DFT may not use (5 atoms): 16 s on 4 vCPUs (AMD EPYC).", "The learned potential PET-MAD, relaxations of the shaken end members, with the choice of their supercell (75 atoms): 84 s on 4 vCPUs (AMD EPYC).", "HSE06 single point with band energies, 4 runs (5 atoms, bands at 4 k-points): from 17 s (15 k-points) to 26 s (100 k-points) on 16 vCPUs (AMD EPYC), summing to 86 s.", "icet and the learned potential PET-MAD, search for a special quasirandom structure, and its relaxation to start DFT from (75 atoms): 89 s on 4 vCPUs (AMD EPYC).", "HSE06 single point with unfolded bands (75 atoms, 1 k-point, bands at 2 k-points): 22 min on 32 vCPUs (AMD EPYC).", "Together these used 14 vCPU-hours.", "Of these, the runs added for a random alloy's supercell (methods run: r²SCAN+rVV10, a learned potential, HSE06, r²SCAN+rVV10+SOC) used 14 vCPU-hours.", "A calculation may also rest on runs that weren't added for it.", "Its runs, timed or not, include those on its pure end members."]}}